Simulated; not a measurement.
{"formula": "GaSiTe3", "space_group": "C2/m", "property": "relaxed structure and formation energy", "method": {"name": "r²SCAN+rVV10", "program": "dft", "known_error": "On crystals of molecules or chains in our tests, it missed measured formation enthalpies by 0.07 eV per atom and volumes by 3% on average. Its competing phases and elements may have used any of our builds. Put on one zero, their energies agreed within 0.13 meV per atom in nine of ten, but about one magnetic run in fifty ended in another state."}, "notes": ["A learned potential took the relaxation's first steps, and DFT finished it. No distortion of lower symmetry was looked for, except any that an order of spins or orbitals brings, so the crystal may be unstable against one.", "The values with spin–orbit coupling rest on a further run, with no atom moved. All the others leave it out.", "The hull is built from a list of measured and predicted phases of these elements, in the same method. Most of those were relaxed by a learned potential and then loosely by DFT, which in a few left the potential's cell as it was.", "A label such as Te1 counts that element's sites, in the structure's order.", "The formation energy is relative to α-Ga, diamond Si and trigonal Te."], "caution": "Some of these results are doubtful; see the notes after them.", "values": {"formation_energy_eV_per_atom": -0.137, "energy_above_hull_meV_per_atom": 102, "cohesive_energy_eV_per_atom": 3.21, "band_gap_eV": 0.43, "gap_is_direct": false, "least_direct_gap_eV": 1.02, "density_g_per_cm3": 5.18, "volume_Å3_per_atom": 30.79, "magnetic_order": "none", "formation_energy_with_spin_orbit_eV_per_atom": -0.132, "band_gap_with_spin_orbit_eV": 0.41, "least_direct_gap_with_spin_orbit_eV": 1.06, "dimensions_of_bonding": 1, "is_polar": false, "nearest_neighbours_Å": {"Ga–Ga": 2.46, "Si–Te": 2.52}, "neighbours": {"Ga": "1 Ga at 2.46 Å and 4 Te (2 at 2.82 and 2 at 2.83 Å) [GaTe₄, all to one side, with angles of 81, 87, 88 and 144°]", "Si": "4 Te (2 at 2.52 and 2 at 2.54 Å) [SiTe₄ tetrahedron, angles 101 to 112°]", "Te1": "2 Si at 2.54 Å (101° apart)", "Te2": "1 Si at 2.52 Å and 2 Ga at 2.83 Å", "Te3": "1 Si at 2.52 Å and 2 Ga at 2.82 Å"}, "shortest_distances_of_other_pairs_Å": {"Si–Si": 3.91, "Ga–Si": 3.96}, "lowest_mixture_of_other_formulas": [{"formula": "Ga2Te3", "space_group": "Cc", "share_of_atoms": 0.5, "formation_energy_eV_per_atom": -0.382, "structure_is_from": "the Materials Project"}, {"formula": "Si2Te3", "space_group": "P1", "share_of_atoms": 0.5, "formation_energy_eV_per_atom": -0.097, "structure_is_from": "our own calculations"}], "energy_above_that_mixture_meV_per_atom": 102}, "structure": {"cell": {"a": 15.158, "b": 3.913, "c": 10.508, "beta": 98.85}, "sites": [["Ga", "4i", 0.0742, 0, 0.4666], ["Si", "4i", 0.4118, 0, 0.198], ["Te", "4i", 0.135, 0, 0.9516], ["Te", "4i", 0.3229, 0, 0.3821], ["Te", "4i", 0.4222, 0, 0.7251]], "relaxed_in": "r²SCAN+rVV10", "before_relaxation": {"source": "a calculated one from the Alexandria database", "space_group": "C2/m", "cell": {"a": 15.827, "b": 3.953, "c": 11.14, "beta": 99.02}, "sites": [["Ga", "4i", 0.0708, 0, 0.4645], ["Si", "4i", 0.4082, 0, 0.2155], ["Te", "4i", 0.1391, 0, 0.9266], ["Te", "4i", 0.3265, 0, 0.3948], ["Te", "4i", 0.4305, 0, 0.7197]]}}, "notes_on_the_results": {"notes": ["With a gap as narrow as this crystal's, r²SCAN+rVV10 can put the wrong valley lowest, as it does in Ge.", "In a separate calculation of its elastic constants at 0 K, a strain lowered the structure's energy, so it came out mechanically unstable. These values are for it undistorted.", "Through its 4 Te, Ga shares edges with 2 Ga, and corners with 4 Si. Through its 4 Te, Si shares corners with 4 Ga and 2 Si (Si–Te–Si 101°).", "The strongest bonds, judged by their lengths, form chains, and the shortest contact between those is Te–Te at 3.99 Å.", "Another structure of this formula, one built by analogy with a form of AlSiTe₃, in space group P-31m, lies 51 meV per atom below the crystal. That structure has a formation energy of −0.188 eV per atom and 29.2 Å³ per atom, and is listed with 10 atoms in its primitive cell. On its own mesh of k-points, that structure's gap is 0.4 eV in r²SCAN+rVV10 (a full calculation, which looks between those k-points, may find it up to 1 eV narrower, or closed).", "No moments survive from a start with parallel spins.", "The band gap is indirect, from a point near k = (0.77, 0, 0.27) to the zone-boundary point k = (0.5, 0.5, 0). The least direct gap lies at a point near k = (0.28, 0, −0.14). Here k is in the reciprocal axes of the conventional cell.", "In r²SCAN+rVV10, a gap as narrow as this crystal's is often half the real one, or less."]}, "run_times": {"relaxation_and_ground_state": ["The learned potential PET-MAD, first guess at the structure, which DFT may not use (10 atoms): 23 s on 4 vCPUs (AMD EPYC).", "r²SCAN+rVV10 single point, 2 runs (10 atoms): 10 s (36 k-points, spin-polarised) and 11 s (60 k-points) on 4 vCPUs (AMD EPYC).", "r²SCAN+rVV10 relaxation, 2 runs (10 atoms): 8 s (120 k-points, 2 steps) and 14 s (81 k-points, 8 steps) on 16 vCPUs (AMD EPYC).", "r²SCAN+rVV10 single point with band energies, 2 runs (10 atoms, 80 k-points): 8 s (bands at 42 k-points) and 15 s (bands at 133 k-points) on 16 vCPUs.", "r²SCAN+rVV10+SOC single point with band energies (10 atoms, 60 k-points, bands at 15 k-points): 15 s on 16 vCPUs (AMD EPYC).", "Together these used 19 vCPU-minutes."]}}